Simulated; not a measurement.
{"material": "TaGe₂ on ZnTe(001)", "family": "semiconductors under one contact", "design": {"semiconductor": "ZnTe", "face": "(001)", "contact": "TaGe2"}, "name": "TaGe₂ on ZnTe(001)", "semiconductor": "ZnTe", "semiconductor_face": "(001)", "contact": "TaGe2", "contact_structure": "CrSi₂ type", "contact_space_group": "P6_222", "spin": "none, so any magnetic order is left out", "terminating_element": null, "segregated_element": null, "method": "Periodic cells of alternating semiconductor and contact, each with two interfaces and its own orientation of the contact, which takes the strain. The learned potential PET-MAD chose each cell's endings and arrangement. Our DFT code then relaxed all but the semiconductor's middle in r²SCAN (PAW, 480 eV). A barrier joins r²SCAN's Fermi level to the bulk's HSE06 band edges through the electrostatic potential in that middle, with spin–orbit coupling in the valence edge. It and the interface energy are means of the cell's two interfaces. The interface energy is against the bulk semiconductor and the strained contact, whose strain energy is the learned potential's, at the chemical potentials given, and against the pure element for any added atoms. A relaxation has settled once its forces are under 0.12 eV/Å and the next step promises under 0.03 eV, or once they are under 0.35 eV/Å and two steps have gained under 0.03 eV.", "check_against_measurements": {"summary": "The calculated electron barriers were compared with 84 published values, for cleanly laid metals and a few silicides on 16 semiconductors, and their difference between two semiconductors under one contact was 0.42 eV off (root mean square), or 0.38 eV without two partly finished cases. Diamond, SiC, GaN and ZnO were then set aside, as their barriers had been 0.6 to 1.2 eV off in separate checks of changing the contact, and on the other eleven it was 0.30 eV off, against 0.58 eV for predicting none, with barriers that were 0.16 eV too low on average, and nearly 0.4 eV on ZnS, ZnTe and CdTe. The difference between two contacts on one III–V crystal was worse than predicting none, and so was that between two nitrides or other such compounds on Si or Ge. On Ge, counting a later comparison, six of the seven contacts that were calculated under 0.35 eV measure 0.49 to 0.60. The ordered alloys, InAs, GaSb, AlSb, AlP, BP, BAs, BeTe, CdSe, the polar faces of CdS, compound contacts on any of these but Si and Ge, hole barriers, interface energies and the effect of changing the face are unchecked.", "properties": {"electron barrier": {"bar": "missed, with an error in a change of 0.42 eV, against a bar of 0.40 and 1.50 for predicting no change, once two partly finished cases are counted", "least_change_taken_as_resolved": "0.45 eV"}}, "failed": {"a barrier's change between two contacts on one III–V crystal": "an error in a change of 0.22 eV, against a bar of 0.40 and 0.17 for predicting no change", "a barrier's change between two nitrides or other such compounds on Si or Ge": "an error in a change of 0.36 eV, against a bar of 0.40 and 0.26 for predicting no change"}}, "notes": ["with one cell, the barrier is that of the arrangement found, and another search could give a different one", "every interface is clean and at 0 K; the search lets the outer 3 to 4 Å of each crystal mix, which for a reactive metal can take up most or all of the contact, as that may be only 11 Å thick", "the search is short and can miss the lowest arrangement, and the barriers have no image lowering or band bending", "the k-mesh is shifted to leave out the zone's centre, so states at a band's very edge aren't sampled; a negative barrier means that the Fermi level lies in the band, and its size is rough", "VASP supplied the band edges' small steps from the k-mesh to the true extrema, and the spin–orbit shift"], "caution": "Some of these results are doubtful; see the notes after them.", "electron_barrier_eV": 1.07, "hole_barrier_eV": 0.89, "hse06_band_gap_eV": 1.96, "interface_energy_J_per_m2": 1.35, "values_are": "means over the cells", "cells_without_a_result": 0, "barrier_standard_error_eV": 0.14, "barrier_standard_error_is": "from the 0.14 eV by which such a contact's cells usually scatter", "chemical_potentials_against_the_elements_eV": {"Zn": -0.57, "Te": -0.57, "Ta": -0.3, "Ge": -0.15}, "cells": [{"contact_face": "(0001)", "contact_strains_percent": [4.4, 0.5], "area_angstrom2": 112.2, "formula": "Ge80Ta40Te48Zn42", "electron_barrier_eV": 1.07, "hole_barrier_eV": 0.89, "interface_energy_J_per_m2": 1.35, "rough_electron_barriers_at_the_semiconductors_upper_and_lower_faces_from_the_field_in_its_middle_eV": [1.14, 0.99], "k_mesh": [4, 2, 1], "largest_force_eV_per_angstrom": 0.096, "relaxation_settled": true, "thickest_mixed_layer_angstrom": 0.0, "contact_atoms": 120, "contact_atoms_over_3.6_angstrom_from_the_semiconductors": 91, "structure_from_the_learned_potential": {"lattice_angstrom": [[-8.647, 0.0, 0.0], [-4.324, -12.971, 0.0], [2.159, -4.146, 41.944]], "species": ["Ta", "Ta", "Ge", "Ge", "Ge", "Ta", "Ta", "Ge", "Ge", "Ge", "Ge", "Ge", "Ta", "Ge", "Ge", "Ta", "Ta", "Ta", "Ta", "Ge", "Ge", "Ge", "Ge", "Ge", "Ge", "Ge", "Ge", "Ge", "Ge", "Ta", "Te", "Te", "Te", "Te", "Te", "Te", "Zn", "Zn", "Zn", "Zn", "Zn", "Zn", "Te", "Te", "Te", "Te", "Te", "Te", "Zn", "Zn", "Zn", "Zn", "Zn", "Zn", "Te", "Te", "Te", "Te", "Te", "Te", "Zn", "Zn", "Zn", "Zn", "Zn", "Zn", "Te", "Te", "Te", "Te", "Te", "Te", "Zn", "Zn", "Zn", "Zn", "Zn", "Zn", "Te", "Te", "Te", "Te", "Te", "Te", "Zn", "Zn", "Zn", "Zn", "Zn", "Zn", "Te", "Te", "Te", "Te", "Te", "Te", "Zn", "Zn", "Zn", "Zn", "Zn", "Zn", "Te", "Te", "Te", "Te", "Te", "Te", "Zn", "Zn", "Zn", "Zn", "Zn", "Zn", "Te", "Te", "Te", "Te", "Te", "Te", "Ge", "Ge", "Ge", "Ge", "Ge", "Ge", "Ge", "Ge", "Ge", "Ge", "Ta", "Ta", "Ta", "Ta", "Ta", "Ta", "Ge", "Ge", "Ge", "Ta", "Ta", "Ge", "Ge", "Ge", "Ge", "Ta", "Ge", "Ta", "Ge", "Ge", "Ge", "Ge", "Ge", "Ge", "Ge", "Ta", "Ta", "Ta", "Ta", "Ta", "Ge", "Ge", "Ge", "Ge", "Ge", "Ta", "Ta", "Ta", "Ta", "Ta", "Ge", "Ge", "Ge", "Ge", "Ge", "Ge", "Ge", "Ge", "Ge", "Ge", "Ge", "Ge", "Ge", "Ge", "Ge", "Ge", "Ge", "Ge", "Ge", "Ge", "Ta", "Ta", "Ta", "Ta", "Ta", "Ge", "Ge", "Ge", "Ge", "Ge", "Ta", "Ta", "Ta", "Ta", "Ta", "Ge", "Ge", "Ge", "Ge", "Ge"], "cartesian_positions_angstrom": [[-6.478, -8.191, -14.622], [-2.17, -0.465, -14.624], [-7.977, -0.427, -14.655], [-3.657, -8.223, -14.653], [-9.311, -8.238, -14.652], [-2.164, -5.597, -14.626], [-6.483, -3.061, -14.626], [-4.981, -0.436, -14.649], [-7.987, -5.625, -14.644], [-3.676, -3.031, -14.64], [-9.3, -3.038, -14.639], [-4.964, -5.626, -14.637], [-10.81, -10.818, -14.568], [-7.94, -10.828, -14.549], [-5.022, -10.808, -14.543], [-2.161, -3.048, -12.54], [-6.484, -5.608, -12.541], [-6.487, -0.448, -12.518], [-10.805, -8.21, -12.516], [-8.001, -8.136, -12.374], [-0.641, -0.53, -12.373], [-4.957, -8.121, -12.367], [-3.679, -0.54, -12.36], [-9.294, -5.668, -12.352], [-7.994, -2.992, -12.349], [-4.971, -2.98, -12.34], [-9.269, -10.811, -12.311], [-3.669, -5.676, -12.338], [-3.689, -10.818, -12.306], [-6.482, -10.812, -12.313], [-6.491, -8.934, -10.005], [-6.479, -12.682, -10.001], [-6.486, -4.451, -9.979], [-2.157, -4.186, -9.976], [-10.809, -12.951, -9.831], [-10.808, -8.633, -9.825], [-4.322, -4.323, -8.459], [-8.646, -4.324, -8.453], [-8.632, -12.936, -8.411], [-4.335, -12.932, -8.405], [-4.341, -8.682, -8.411], [-8.635, -8.688, -8.404], [-8.635, -6.49, -6.908], [-8.658, -2.155, -6.907], [-4.336, -6.488, -6.909], [-4.312, -2.157, -6.909], [-8.64, -10.811, -6.845], [-4.331, -10.804, -6.845], [-6.486, -10.809, -5.35], [-6.486, -6.486, -5.35], [-10.809, -10.809, -5.35], [-2.162, -6.486, -5.35], [-2.162, -2.162, -5.35], [-6.486, -2.162, -5.35], [-6.486, -8.647, -3.822], [-6.486, -4.324, -3.822], [-10.809, -8.647, -3.822], [-2.162, -4.324, -3.822], [-2.162, 0.0, -3.822], [-6.486, 0.0, -3.822], [-4.324, -12.971, -2.293], [-4.324, -8.647, -2.293], [-8.647, -12.971, -2.293], [-8.647, -8.647, -2.293], [-8.647, -4.324, -2.293], [-4.324, -4.324, -2.293], [-4.324, -10.809, -0.764], [-4.324, -6.486, -0.764], [-8.647, -10.809, -0.764], [-8.647, -6.486, -0.764], [-8.647, -2.162, -0.764], [-4.324, -2.162, -0.764], [-6.486, -2.162, 0.764], [-10.809, -10.809, 0.764], [-2.162, -2.162, 0.764], [-6.486, -10.809, 0.764], [-6.486, -6.486, 0.764], [-2.162, -6.486, 0.764], [-6.486, 0.0, 2.293], [-10.809, -8.647, 2.293], [-2.162, 0.0, 2.293], [-6.486, -8.647, 2.293], [-6.486, -4.324, 2.293], [-2.162, -4.324, 2.293], [-4.324, -4.324, 3.822], [-8.647, -12.971, 3.822], [-8.647, -4.324, 3.822], [-4.324, -12.971, 3.822], [-4.324, -8.647, 3.822], [-8.647, -8.647, 3.822], [-4.324, -2.162, 5.35], [-8.647, -10.809, 5.35], [-8.647, -2.162, 5.35], [-4.324, -10.809, 5.35], [-4.324, -6.486, 5.35], [-8.647, -6.486, 5.35], [-10.817, -6.489, 6.869], [-2.17, -2.164, 6.871], [-6.478, -6.491, 6.87], [-6.477, -2.165, 6.871], [-10.805, -10.804, 6.87], [-6.49, -10.807, 6.87], [-10.787, -12.968, 8.398], [-6.47, -4.333, 8.402], [-6.51, -12.969, 8.401], [-2.186, -4.332, 8.402], [-6.48, -8.648, 8.419], [-10.828, -8.646, 8.42], [-8.648, -0.079, 9.857], [-8.653, -4.303, 9.863], [-8.656, -8.556, 9.917], [-4.334, -8.774, 9.984], [-4.33, -4.361, 9.994], [-8.651, -12.889, 9.993], [-4.326, -2.131, 11.361], [-4.326, -6.611, 11.41], [-8.632, -10.63, 11.466], [-8.646, -2.215, 11.52], [-4.311, -11.039, 11.53], [-8.648, -6.313, 11.596], [-1.534, -1.98, 13.918], [-7.114, -1.951, 13.924], [-7.132, -7.261, 13.927], [-10.163, -7.249, 13.934], [-5.815, -9.691, 13.944], [-5.853, -4.541, 13.943], [-11.464, -9.709, 13.955], [-7.128, -12.42, 13.961], [-2.799, -4.562, 13.95], [-10.156, -12.395, 13.973], [-4.326, -1.976, 14.097], [-8.65, -4.618, 14.089], [-4.327, -7.152, 14.108], [-8.644, -9.823, 14.127], [-4.322, -12.243, 14.134], [-8.648, -1.98, 16.184], [-7.147, -4.58, 16.199], [-10.14, -4.59, 16.202], [-5.835, -12.378, 16.232], [-4.326, -4.584, 16.217], [-8.644, -7.162, 16.217], [-11.464, -12.364, 16.235], [-7.125, -9.759, 16.241], [-10.143, -9.77, 16.247], [-5.829, -7.182, 16.251], [-8.643, -12.358, 16.247], [-2.827, -7.172, 16.25], [-4.321, -9.8, 16.247], [-2.83, -1.981, 16.262], [-5.812, -1.996, 16.262], [-5.032, -0.698, 18.44], [-5.032, -11.085, 18.444], [-9.344, -8.474, 18.426], [-5.036, -5.878, 18.431], [-9.356, -3.288, 18.41], [-2.156, -0.689, 18.485], [-10.806, -11.073, 18.474], [-6.483, -8.473, 18.488], [-2.154, -5.865, 18.465], [-6.491, -3.297, 18.472], [-7.937, -0.696, 18.426], [-7.928, -11.059, 18.444], [-3.615, -8.466, 18.435], [-7.928, -5.865, 18.426], [-3.605, -3.286, 18.435], [-4.327, -1.992, 20.654], [-4.326, -12.374, 20.657], [-8.65, -9.769, 20.654], [-4.325, -7.17, 20.649], [-8.649, -4.576, 20.649], [-1.444, -2.02, 20.667], [-10.101, -12.39, 20.675], [-5.771, -9.795, 20.669], [-10.097, -7.198, 20.656], [-5.772, -4.604, 20.67], [-7.197, -12.344, 20.677], [-11.516, -9.747, 20.665], [-7.196, -7.145, 20.668], [-2.867, -4.558, 20.674], [-7.197, -1.965, 20.667], [-2.865, -2.011, 22.886], [-11.52, -12.4, 22.893], [-7.191, -9.797, 22.885], [-2.867, -7.198, 22.877], [-7.19, -4.599, 22.897], [-5.775, -12.355, 22.9], [-10.096, -9.754, 22.881], [-5.774, -7.155, 22.883], [-10.089, -4.556, 22.89], [-5.776, -1.973, 22.888], [-8.647, -1.99, 22.913], [-8.647, -12.376, 22.911], [-4.324, -9.777, 22.896], [-8.648, -7.171, 22.895], [-4.325, -4.576, 22.907], [-5.035, -0.712, 25.127], [-5.023, -11.061, 25.115], [-9.357, -8.466, 25.103], [-5.021, -5.88, 25.117], [-9.366, -3.274, 25.139], [-2.148, -0.72, 25.104], [-10.807, -11.07, 25.071], [-6.483, -8.475, 25.075], [-2.16, -5.881, 25.07], [-6.496, -3.262, 25.105], [-7.922, -0.707, 25.146], [-7.943, -11.069, 25.121], [-3.606, -8.481, 25.106], [-7.938, -5.889, 25.118], [-3.604, -3.27, 25.129]]}, "structure_relaxed_in_r2scan": {"lattice_angstrom": [[-8.647, 0.0, 0.0], [-4.324, -12.971, 0.0], [2.161, -4.126, 41.979]], "species": ["Ta", "Ta", "Ge", "Ge", "Ge", "Ta", "Ta", "Ge", "Ge", "Ge", "Ge", "Ge", "Ta", "Ge", "Ge", "Ta", "Ta", "Ta", "Ta", "Ge", "Ge", "Ge", "Ge", "Ge", "Ge", "Ge", "Ge", "Ge", "Ge", "Ta", "Te", "Te", "Te", "Te", "Te", "Te", "Zn", "Zn", "Zn", "Zn", "Zn", "Zn", "Te", "Te", "Te", "Te", "Te", "Te", "Zn", "Zn", "Zn", "Zn", "Zn", "Zn", "Te", "Te", "Te", "Te", "Te", "Te", "Zn", "Zn", "Zn", "Zn", "Zn", "Zn", "Te", "Te", "Te", "Te", "Te", "Te", "Zn", "Zn", "Zn", "Zn", "Zn", "Zn", "Te", "Te", "Te", "Te", "Te", "Te", "Zn", "Zn", "Zn", "Zn", "Zn", "Zn", "Te", "Te", "Te", "Te", "Te", "Te", "Zn", "Zn", "Zn", "Zn", "Zn", "Zn", "Te", "Te", "Te", "Te", "Te", "Te", "Zn", "Zn", "Zn", "Zn", "Zn", "Zn", "Te", "Te", "Te", "Te", "Te", "Te", "Ge", "Ge", "Ge", "Ge", "Ge", "Ge", "Ge", "Ge", "Ge", "Ge", "Ta", "Ta", "Ta", "Ta", "Ta", "Ta", "Ge", "Ge", "Ge", "Ta", "Ta", "Ge", "Ge", "Ge", "Ge", "Ta", "Ge", "Ta", "Ge", "Ge", "Ge", "Ge", "Ge", "Ge", "Ge", "Ta", "Ta", "Ta", "Ta", "Ta", "Ge", "Ge", "Ge", "Ge", "Ge", "Ta", "Ta", "Ta", "Ta", "Ta", "Ge", "Ge", "Ge", "Ge", "Ge", "Ge", "Ge", "Ge", "Ge", "Ge", "Ge", "Ge", "Ge", "Ge", "Ge", "Ge", "Ge", "Ge", "Ge", "Ge", "Ta", "Ta", "Ta", "Ta", "Ta", "Ge", "Ge", "Ge", "Ge", "Ge", "Ta", "Ta", "Ta", "Ta", "Ta", "Ge", "Ge", "Ge", "Ge", "Ge"], "cartesian_positions_angstrom": [[-6.456, -8.169, -14.608], [-2.19, -0.491, -14.611], [-7.987, -0.456, -14.612], [-3.625, -8.257, -14.614], [-9.308, -8.205, -14.614], [-2.153, -5.55, -14.584], [-6.493, -3.109, -14.592], [-5.019, -0.408, -14.613], [-7.969, -5.636, -14.591], [-3.673, -3.048, -14.603], [-9.324, -3.026, -14.593], [-4.975, -5.611, -14.601], [-10.81, -10.822, -14.5], [-7.947, -10.868, -14.528], [-5.025, -10.764, -14.527], [-2.174, -3.02, -12.498], [-6.474, -5.66, -12.492], [-6.509, -0.458, -12.488], [-10.785, -8.198, -12.488], [-7.997, -8.153, -12.358], [-0.655, -0.522, -12.351], [-4.912, -8.158, -12.342], [-3.728, -0.514, -12.337], [-9.288, -5.671, -12.294], [-8.002, -2.993, -12.298], [-4.965, -2.95, -12.303], [-9.205, -10.718, -12.275], [-3.686, -5.705, -12.304], [-3.77, -10.931, -12.272], [-6.487, -10.803, -12.28], [-6.465, -8.864, -9.99], [-6.504, -12.734, -9.99], [-6.478, -4.442, -9.946], [-2.162, -4.203, -9.941], [-10.816, -12.893, -9.812], [-10.8, -8.723, -9.812], [-4.321, -4.324, -8.443], [-8.644, -4.322, -8.448], [-8.638, -12.947, -8.392], [-4.354, -12.936, -8.402], [-4.33, -8.67, -8.392], [-8.616, -8.679, -8.401], [-8.638, -6.487, -6.902], [-8.656, -2.157, -6.903], [-4.332, -6.484, -6.895], [-4.315, -2.163, -6.896], [-8.631, -10.81, -6.842], [-4.34, -10.806, -6.842], [-6.486, -10.809, -5.35], [-6.486, -6.486, -5.35], [-10.809, -10.809, -5.35], [-2.162, -6.486, -5.35], [-2.162, -2.162, -5.35], [-6.486, -2.162, -5.35], [-6.486, -8.647, -3.822], [-6.486, -4.324, -3.822], [-10.809, -8.647, -3.822], [-2.162, -4.324, -3.822], [-2.162, 0.0, -3.822], [-6.486, 0.0, -3.822], [-4.324, -12.971, -2.293], [-4.324, -8.647, -2.293], [-8.647, -12.971, -2.293], [-8.647, -8.647, -2.293], [-8.647, -4.324, -2.293], [-4.324, -4.324, -2.293], [-4.324, -10.809, -0.764], [-4.324, -6.486, -0.764], [-8.647, -10.809, -0.764], [-8.647, -6.486, -0.764], [-8.647, -2.162, -0.764], [-4.324, -2.162, -0.764], [-6.486, -2.162, 0.764], [-10.809, -10.809, 0.764], [-2.162, -2.162, 0.764], [-6.486, -10.809, 0.764], [-6.486, -6.486, 0.764], [-2.162, -6.486, 0.764], [-6.486, 0.0, 2.293], [-10.809, -8.647, 2.293], [-2.162, 0.0, 2.293], [-6.486, -8.647, 2.293], [-6.486, -4.324, 2.293], [-2.162, -4.324, 2.293], [-4.324, -4.324, 3.822], [-8.647, -12.971, 3.822], [-8.647, -4.324, 3.822], [-4.324, -12.971, 3.822], [-4.324, -8.647, 3.822], [-8.647, -8.647, 3.822], [-4.324, -2.162, 5.35], [-8.647, -10.809, 5.35], [-8.647, -2.162, 5.35], [-4.324, -10.809, 5.35], [-4.324, -6.486, 5.35], [-8.647, -6.486, 5.35], [-10.811, -6.495, 6.874], [-2.167, -2.199, 6.871], [-6.484, -6.488, 6.874], [-6.48, -2.197, 6.87], [-10.808, -10.824, 6.871], [-6.487, -10.826, 6.871], [-10.769, -13.004, 8.378], [-6.492, -4.344, 8.426], [-6.518, -13.006, 8.378], [-2.168, -4.351, 8.425], [-6.46, -8.658, 8.388], [-10.828, -8.66, 8.399], [-8.643, -0.097, 9.804], [-8.657, -4.326, 9.946], [-8.644, -8.633, 9.855], [-4.321, -8.793, 9.985], [-4.328, -4.368, 9.985], [-8.646, -12.913, 9.991], [-4.32, -2.145, 11.357], [-4.406, -6.606, 11.378], [-8.574, -10.67, 11.45], [-8.64, -2.243, 11.648], [-4.312, -11.063, 11.418], [-8.642, -6.412, 11.649], [-1.567, -2.035, 13.982], [-7.035, -2.094, 13.979], [-7.176, -7.429, 13.899], [-10.25, -6.999, 13.954], [-5.65, -9.554, 13.977], [-5.855, -4.592, 13.964], [-11.411, -9.575, 13.931], [-7.158, -12.456, 13.967], [-2.87, -4.494, 13.942], [-10.153, -12.395, 13.946], [-4.321, -1.951, 14.112], [-8.687, -4.53, 14.057], [-4.349, -7.128, 14.091], [-8.6, -9.926, 14.116], [-4.301, -11.922, 14.086], [-8.644, -1.909, 16.194], [-7.174, -4.619, 16.201], [-10.168, -4.527, 16.199], [-5.809, -12.342, 16.231], [-4.348, -4.541, 16.283], [-8.672, -7.168, 16.214], [-11.456, -12.375, 16.227], [-7.095, -9.768, 16.248], [-10.109, -9.696, 16.242], [-5.837, -7.071, 16.263], [-8.635, -12.35, 16.284], [-2.863, -7.204, 16.283], [-4.262, -9.859, 16.311], [-2.866, -1.992, 16.309], [-5.787, -1.932, 16.306], [-5.058, -0.666, 18.492], [-5.066, -11.09, 18.49], [-9.365, -8.46, 18.46], [-5.061, -5.862, 18.476], [-9.369, -3.263, 18.439], [-2.162, -0.668, 18.514], [-10.812, -11.048, 18.49], [-6.489, -8.45, 18.52], [-2.168, -5.843, 18.489], [-6.496, -3.276, 18.497], [-7.912, -0.66, 18.465], [-7.917, -11.024, 18.465], [-3.603, -8.459, 18.476], [-7.941, -5.851, 18.453], [-3.592, -3.269, 18.492], [-4.328, -1.968, 20.7], [-4.324, -12.352, 20.712], [-8.641, -9.746, 20.697], [-4.327, -7.161, 20.689], [-8.648, -4.549, 20.695], [-1.456, -2.015, 20.699], [-10.115, -12.388, 20.718], [-5.78, -9.787, 20.708], [-10.114, -7.201, 20.689], [-5.793, -4.597, 20.708], [-7.192, -12.304, 20.711], [-11.501, -9.711, 20.702], [-7.194, -7.108, 20.701], [-2.855, -4.528, 20.716], [-7.193, -1.924, 20.698], [-2.86, -2.001, 22.942], [-11.512, -12.388, 22.951], [-7.182, -9.795, 22.942], [-2.865, -7.196, 22.935], [-7.19, -4.597, 22.95], [-5.79, -12.315, 22.953], [-10.106, -9.718, 22.938], [-5.79, -7.112, 22.939], [-10.105, -4.526, 22.944], [-5.792, -1.944, 22.944], [-8.65, -1.974, 22.96], [-8.647, -12.347, 22.965], [-4.318, -9.763, 22.946], [-8.652, -7.154, 22.942], [-4.329, -4.558, 22.958], [-5.048, -0.7, 25.194], [-5.054, -11.04, 25.172], [-9.377, -8.444, 25.163], [-5.047, -5.866, 25.188], [-9.388, -3.263, 25.189], [-2.147, -0.692, 25.165], [-10.809, -11.058, 25.138], [-6.485, -8.456, 25.146], [-2.164, -5.856, 25.135], [-6.504, -3.251, 25.165], [-7.912, -0.681, 25.191], [-7.925, -11.044, 25.192], [-3.593, -8.468, 25.162], [-7.92, -5.875, 25.171], [-3.599, -3.249, 25.191]]}}], "notes_on_the_results": {"notes": ["in cell 1 the two interfaces together are rich in the semiconductor's anions, as the search could choose among a face's endings and add atoms; a real contact with fewer to draw on could have another barrier", "the chemical potentials given are in the middle of the range that the two crystals allow; the search could add or remove atoms at those, as if from a reservoir, and the interface energy includes what that gained; had the two crystals been their only source, with pure elements left over, the same cells would give about 1.6 J/m², or less if those elements reacted in turn", "the calculated gap is 0.2 to 0.4 eV narrower than the measured one"]}, "run_times": ["structure search with the learned potential PET-MAD (210 atoms): 670 s on 16 vCPUs (Intel Xeon).", "r²SCAN relaxation in our DFT code (210 atoms): 674 s on 60 vCPUs (Intel Xeon).", "r²SCAN single point in our DFT code (210 atoms): 1,101 s on 60 vCPUs (AMD EPYC)."]}